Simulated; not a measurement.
{"formula": "Y3ZnAl2", "space_group": "P4/mmm", "property": "Bader charges", "method": {"name": "r²SCAN, with Bader's analysis of the density", "program": "our DFT code", "known_error": "In our tests on over 100 crystals, our DFT code's and VASP's mean charges of an element differed by 0.01 e in the median, and by about 0.3 e at most, in perchlorates, where our DFT code's match a calculation with all the electrons."}, "notes": ["A Bader charge is not an oxidation state: in a salt it's usually smaller, and in an alloy it also counts how the atoms share the space.", "Our own script averages the atoms' charges, and gives any maximum of the density on a bond between two like atoms of a non-metal or metalloid to those atoms.", "Electrons between the atoms, as in an electride, count as an atom's unless the density has a maximum there."], "structure": {"cell": {"a": 3.557, "c": 10.994}, "sites": [["Y", "1a", 0, 0, 0], ["Y", "2g", 0, 0, 0.3399], ["Zn", "1d", 0.5, 0.5, 0.5], ["Al", "2h", 0.5, 0.5, 0.1716]], "relaxed_in": "r²SCAN", "starting_structure": "a calculated one from the Alexandria database"}, "values": {"mean_charges_e": {"Y": 1.39, "Zn": -1.35, "Al": -1.42}, "mean_basin_volumes_Å3": {"Y": 17.7, "Zn": 26.3, "Al": 29.9}}, "ground_state": {"method": "r²SCAN", "program": "our DFT code", "energy_above_hull_meV_per_atom": 15, "magnetic_order": "none"}, "run_times": {"this_property": ["Our DFT code, r²SCAN single point with Bader charges (6 atoms, 588 k-points): 13 s on 4 vCPUs (AMD EPYC)."]}}